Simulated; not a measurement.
{"formula": "TiAl", "space_group": "P4/mmm", "property": "dilute substitutional solute", "of": {"solute": "Sn"}, "method": {"name": "r²SCAN supercell, relaxed in a fixed cell and corrected for its strain", "program": "dft", "known_error": "In pure non-magnetic metals, plain r²SCAN missed 22 measured heats of solution by 0.13 eV on average and up to 0.5, 32 changes of volume by 0.6 Å³ and up to 3.8, with transition metals' the worst, and 18 bindings with a vacancy by 0.07 eV and up to 0.2, and all three heats at saturation were 0.3 to 0.7 eV too high; no compound was checked; no magnet was checked in this functional."}, "notes": ["Those differ slightly, which adds to the error of any difference between the runs, and can by itself fail a check.", "One atom of Sn took the place of one of Al or Ti in an antiferromagnetic supercell of 48 atoms that repeats every 9.4 Å, and the atoms were relaxed in the fixed cell. Each of two unlike sites was calculated.", "No site between the atoms was calculated. Each relaxation kept its starting symmetry, so a lower form with less would have been missed. Zero-point motion and the entropy of vibrations are left out."], "caution": "The crystal's structure or ground state is in some doubt; see the notes after the results.", "structure": {"cell": {"a": 2.81, "c": 4.075}, "sites": [["Ti", "1a", 0, 0, 0], ["Al", "1d", 0.5, 0.5, 0.5]], "relaxed_in": "r²SCAN", "starting_structure": "a calculated one from the Materials Project"}, "values": {"replaces": "Al", "heat_of_solution_from_its_element_eV": -0.49, "chemical_potential_of_the_replaced_atom_for_that_heat_from_its_element_eV": -0.74, "heat_of_solution_at_saturation_eV": 0.24, "change_of_volume_Å3_per_solute_atom": 5.7}, "ground_state": {"method": "r²SCAN", "program": "dft", "energy_above_hull_meV_per_atom": 0, "magnetic_order": "antiferromagnetic", "kind_of_order_is_decided_in_this_method": false}, "notes_on_the_results": {"notes": ["Its heat of solution on Al is −0.49 eV, counted from grey Sn (space group Fd-3m), so dissolving it gives off heat. That is for the growth of the host that favours the solute most, with a chemical potential, counted from the element at 0 K, of −0.74 eV for Al, in equilibrium with solid Ti₃Al from the Materials Project. It would be 0.56 eV on Ti, in the growth that favours each. So those differences aren't site preferences. In a growth in which the host is poorest in Al, the Sn prefers the site of Al to that of Ti by 1.28 eV. In a growth in which the host is poorest in Ti, the Sn prefers the site of Al to that of Ti by 0.83 eV. At saturation the heat on Al is 0.24 eV, with chemical potentials, counted from the elements at 0 K, of −0.51 eV for Sn and −0.52 eV for Al, in equilibrium with solid TiAl₂ from the Materials Project and solid Ti₅AlSn₃ (structure by analogy). That heat depends on how stable solid Ti₅AlSn₃ really is, for which only a predicted structure was used. The higher that is, the less dissolves. r²SCAN puts grey tin about 0.1 eV too low beside the metal, which raises a heat that is counted from it.", "Relaxing moves the nearest atoms: 4 Al by 0.06 Å outwards on average; 8 Ti by 0.04 Å outwards on average. By the cell's stress and the host's bulk modulus, each atom of Sn would swell the crystal by 5.7 Å³, or 35% of a mean atom's volume. The Sn has next to no moment.", "The remaining notes are on the crystal's structure and ground state.", "The magnetic order is undecided, since the lowest states are too close to rank with confidence. Only some starts reach its moments, and DFT often gives such a metal moments that the real one lacks, so this one's may not be real."]}, "run_times": {"this_property": ["Choice of a supercell: 3 s on 16 vCPUs (AMD EPYC).", "r²SCAN single point, 4 runs (spin-polarised): from 29 s (4 atoms, 2,520 k-points) to 10 min (48 atoms, 210 k-points) on 16 vCPUs (AMD EPYC), summing to 12 min.", "r²SCAN relaxation in a fixed cell, with its SCF unconverged (48 atoms, 3×3×3 k-mesh, spin-polarised, 3 steps): 22 min on 16 vCPUs (AMD EPYC).", "r²SCAN relaxation in a fixed cell (48 atoms, 3×3×3 k-mesh, spin-polarised, 6 steps): 31 min on 32 vCPUs (AMD EPYC).", "r²SCAN relaxation in a fixed cell, 3 runs (48 atoms, 3×3×3 k-mesh, spin-polarised): from 74 s (4 steps) to 3.3 min (5 steps) on 16 vCPUs (AMD EPYC), summing to 7.2 min.", "r²SCAN single point (48 atoms, 210 k-points, spin-polarised): 2.6 h on 16 vCPUs (AMD EPYC).", "Together these used 69 vCPU-hours.", "Its runs, timed or not, include those on the perfect crystal, but not any shared ones behind its elements' energies and its competing phases."]}}